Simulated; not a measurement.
{"formula": "C11H10ClCuN3O2", "space_group": "P-1", "property": "Bader charges", "method": {"name": "r²SCAN+rVV10, with Bader's analysis of the density", "program": "our DFT code", "known_error": "In our tests on over 100 crystals, our DFT code's and VASP's mean charges of an element differed by 0.01 e in the median, and by about 0.3 e at most, in perchlorates, where our DFT code's match a calculation with all the electrons."}, "notes": ["Sites are numbered by element in the order of the structure's list, and are given only where an element's atoms differ by 0.05 e or more.", "A Bader charge is not an oxidation state: in a salt it's usually smaller, and in an alloy it also counts how the atoms share the space.", "Our own script averages the atoms' charges, and gives any maximum of the density on a bond between two like atoms of a non-metal or metalloid to those atoms.", "The remaining notes are on the crystal's structure and ground state.", "r²SCAN binds monovalent Cu in oxides too weakly against divalent Cu and the metal, by about 0.1 eV for each Cu atom in our test against measurement. So it makes Cu₂O unstable against CuO and Cu, though the real one is stable. r²SCAN binds monovalent Cu in halides too weakly against divalent Cu and the metal, by 0.3 to 0.5 eV for each Cu atom in our tests against measurement. So it makes the real CuCl, CuBr and CuI unstable, and halides with less Cu too stable.", "Without a U, the gap in r²SCAN+rVV10 of a compound with moments on an open d shell can be several times too narrow.", "r²SCAN+rVV10 can choose the wrong magnetic order, or give one to a crystal that really has none."], "caution": "The crystal's structure or ground state is in some doubt; see the notes after the results.", "structure": {"cell": {"a": 6.991, "b": 8.94, "c": 9.655, "alpha": 72.07, "beta": 82.18, "gamma": 74.12}, "sites": [["Cu", "2i", 0.1464, 0.1932, 0.2803], ["C", "2i", 0.0105, 0.2875, 0.538], ["C", "2i", 0.0132, 0.7147, 0.3178], ["C", "2i", 0.0825, 0.1451, 0.7845], ["C", "2i", 0.0936, 0.6385, 0.8917], ["C", "2i", 0.1979, 0.0161, 0.7384], ["C", "2i", 0.2165, 0.0274, 0.5889], ["C", "2i", 0.356, 0.9343, 0.1653], ["C", "2i", 0.3766, 0.8639, 0.4157], ["C", "2i", 0.4595, 0.3303, 0.7143], ["C", "2i", 0.4692, 0.7849, 0.1569], ["C", "2i", 0.4949, 0.709, 0.4151], ["O", "2i", 0.0445, 0.2513, 0.075], ["O", "2i", 0.1016, 0.6223, 0.7652], ["N", "2i", 0.1228, 0.1614, 0.4908], ["N", "2i", 0.3093, 0.9748, 0.2919], ["N", "2i", 0.3346, 0.8963, 0.5479], ["H", "2i", 0.0609, 0.6085, 0.5467], ["H", "2i", 0.0658, 0.1404, 0.8988], ["H", "2i", 0.1056, 0.6108, 0.2853], ["H", "2i", 0.2038, 0.5584, 0.9704], ["H", "2i", 0.277, 0.9056, 0.8132], ["H", "2i", 0.2974, 0.0294, 0.0698], ["H", "2i", 0.3678, 0.4485, 0.7175], ["H", "2i", 0.4065, 0.805, 0.6326], ["H", "2i", 0.4516, 0.375, 0.4821], ["H", "2i", 0.5016, 0.7573, 0.0531], ["Cl", "2i", 0.3958, 0.3556, 0.2021]], "relaxed_in": "r²SCAN+rVV10", "starting_structure": "a measured one from the Crystallography Open Database"}, "values": {"mean_charges_e": {"Cu": 1.12, "C": 0.41, "O": -1.22, "N": -1.34, "H": 0.15, "Cl": -0.74}, "charges_of_unlike_sites_e": {"C1": 0.46, "C2": 0.0, "C3": -0.02, "C4": 1.63, "C5": -0.01, "C6": 1.03, "C7": 0.47, "C8": 1.04, "C9": -0.02, "C10": 0.0, "C11": -0.02, "H1": 0.11, "H2": 0.12, "H3": 0.11, "H4": 0.14, "H5": 0.09, "H6": 0.1, "H7": 0.14, "H8": 0.49, "H9": 0.09, "H10": 0.11}, "mean_basin_volumes_Å3": {"Cu": 10.7, "C": 9.5, "O": 16.2, "N": 12.4, "H": 5.7, "Cl": 33.1}}, "ground_state": {"method": "r²SCAN+rVV10", "program": "our DFT code", "energy_above_hull_meV_per_atom": 224, "magnetic_order": "ferromagnetic", "kind_of_order_is_decided_in_this_method": false}, "notes_on_the_results": {"notes": ["The remaining notes are on the crystal's structure and ground state.", "Its volume ends 7% smaller than in the measured structure from which it began. The calculation leaves out thermal and zero-point expansion.", "The magnetic order is undecided, since the lowest states are too close to rank with confidence.", "The gap depends on the order: in r²SCAN+rVV10 and on the same k-points, another state, with opposed spins and no net moment, has a gap that is 0.07 eV wider."]}, "run_times": {"this_property": ["Our DFT code, r²SCAN+rVV10 single point with Bader charges (56 atoms, 80 k-points, spin-polarised): 2.3 min on 16 vCPUs (AMD EPYC)."]}}